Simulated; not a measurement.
{"series": "The residual resistivity of aluminides with Cu on sites of the other element, about 6 for each 100 of all the crystal's sites", "what_changes": "the host", "about": "These values are gathered from the members' own records, and the series may have further members that aren't given here. A pair of members is compared in the methods that have both. The methods disagree on it if two put it in opposite orders, each by more than any stated margin, and it's otherwise too close to tell if one is within that margin. Signs are counted likewise. A percentage is null where the mean size is within the margin. Agreement between methods doesn't show that they're right.", "quantities": [{"quantity": "the residual resistivity, in µΩ·cm", "methods_and_checks": ["The Kubo–Greenwood formula on plane-wave DFT in VASP, with our own extrapolation from an added scattering rate η to none, in three random supercells of about 200 sites, with their atoms at rest after relaxations by a learned potential and then PBEsol. The cells' scatter leaves a value unsure by several per cent or more, in all the methods alike, so close members' order is unsure. We didn't calculate whether a crystal would hold so much disorder. We compared about 680 of our results with about 3 defects for each 100 sites, in PBEsol, with the dilute limit by another method and program, which they needn't match exactly. In hosts with ample carriers, about 530 defects with no spin gave a median of 0.99 times that limit, with four fifths between 0.78 and 1.22 times, and all between 0.3 and 2.5. Another 70 weak scatterers, whose limit is under 5 µΩ·cm, gave 0.8 to 2.3 times, and 34 that were run with spin 0.2 to 1.9. In semimetals and other hosts with few carriers, 46 gave 0.1 to 3.3 times. That leaves out the cases that we call unresolved and ten whose guests lay in another place, and no larger amount was compared. The functionals share these errors, so their spread is no bound on them. This method narrowly passed its lab check on crystals. r²SCAN (or PBEsol, for three with moments) was off by a factor of 1.32 on average, where our limit for passing is 1.35, against the measured residual resistivities of 21 crystals with 2 to 26% of vacancies or solutes. It gave 0.6 to 1.3 times the measured value, but 3.5 times for one nitride whose perfect crystal is unstable. It put in the right order all ten pairs that differ only in amount, and whose measured values differ by over 20%. None had interstitials or exchanged atoms, and none was of NiAl, TiN, Ru, Mo, Rh or Ir."], "members": [{"member": "NiAl (CsCl type), with 6.1 for each 100 of all its sites, which is 12% of its Ni sites", "r²SCAN": 4.1, "PBEsol": 3.8, "LDA": 3.6}, {"member": "RuAl (CsCl type), with 6.1 for each 100 of all its sites, which is 12% of its Ru sites", "r²SCAN": 25.9, "PBEsol": 26.8, "LDA": 26.9}], "agreement": {"margin": 2.0, "all methods": {"on_each_member's_sign": {"agree": 2, "disagree": 0}, "on_each_pair's_order": {"agree": 1, "disagree": 0}}, "PBEsol against r²SCAN": {"on_each_member's_sign": {"agree": 2, "disagree": 0}, "on_each_pair's_order": {"agree": 1, "disagree": 0}, "mean_difference": 0.3, "mean_absolute_difference_as_percent_of_the_mean_size": 4.0, "mean_absolute_difference_in_changes_between_members_as_percent_of_their_mean_size": 5.5}, "LDA against r²SCAN": {"on_each_member's_sign": {"agree": 2, "disagree": 0}, "on_each_pair's_order": {"agree": 1, "disagree": 0}, "mean_difference": 0.25, "mean_absolute_difference_as_percent_of_the_mean_size": 5.0, "mean_absolute_difference_in_changes_between_members_as_percent_of_their_mean_size": 6.9}}}]}